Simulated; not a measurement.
{"property": "XPS core-level shifts at a defect", "host": "α-quartz SiO₂", "formula": "SiO2", "space_group": "P3_221", "defect": "Mg on a site of Si next to an interstitial K", "symbol": "Mg_Si–K_i(-1)", "charge": -1, "series": ["Core-level shifts of K in α-quartz SiO₂", "Core-level shifts of Mg in α-quartz SiO₂", "Core-level shifts of the host's atoms around a guest on a site of Si next to an interstitial K in α-quartz SiO₂"], "method": "Every value is calculated by DFT, and not measured, in the plane-wave PAW program VASP 6.6.1. The cell has 144 sites, on a lattice from r²SCAN in our DFT code, with one mean-value k-point, a cutoff of 410 eV and the PAW files K_sv, Mg_GW, O and Si_GW. The start is the lowest state of this charge in an earlier search of many sites, shapes and spins, in r²SCAN and HSE06. Its relaxation is in the meta-GGA r²SCAN, as a closed shell. That state's bonds, charges and core levels are used to choose at most three atoms, within 5.5 Å of the defect. On that structure, r²SCAN, the screened hybrid HSE06 and the GGA PBEsol give each one's binding energy as the difference of two total energies (ΔSCF), without and with a whole core hole. Its electron leaves the cell, the valence electrons relax, and the atoms and the other core electrons are held. The hole has no spin, and there is no spin–orbit coupling. Such an energy holds a constant of the PAW file, so only its shift is given, from a reference in the same supercell. Our own code aligns each cell with the perfect one by its far atoms' core levels, and takes out the potential of a charged defect's images, as Kumagai and Oba's point charges (Phys. Rev. B 89, 195205) in the crystal's calculated static permittivity. Bader charges are from critic2, with the smooth valence density summed in the whole density's basins, so they can differ from all-electron ones. The warm-ups start from neutral atoms' density, which in a charged cell draws a harmless warning from VASP's mixer (BRMIX).", "definitions": "A positive shift is to a higher binding energy. It's that between two peaks of one sample, with one Fermi level, in the limit of few defects. A defect that moves the Fermi level also moves all the peaks together, which isn't counted. A charged defect's own potential is counted, with no screening by free carriers or by a nearby defect of the other sign. The initial-state part is from the Kohn–Sham core level in the ground state, and the screening part is the rest, which is negative where the electrons screen the hole better than at the reference. The final state is the one that an SCF with a closed shell reached, and there are no satellites, widths or intensities. Few atoms lie beside a dilute defect, so a shift doesn't show that its peak could be seen. A small v is a vacancy.", "lab_check": "This method missed its lab check, whose mark was a mean miss of 25%. On 36 shifts of a host's atom with one or two known bonds changed, r²SCAN's mean miss was 0.63 eV, or 56% of the measured shifts' mean size (59% in HSE06 and 52% in PBEsol). Of the 34 that were measured at 0.3 eV or more, it gave 33 the right sign and 1 almost no shift, but it gave the smaller shift of Si–H in silicon the wrong sign. All are lines of O, C, Si, Ge or As, so no metal's line was checked, and none was measured at a lone defect in a bulk crystal. They are of the same bond at a surface, at an interface or in a film, where its strain, screening and charge differ. Our shift was too large in 13 of the 14 where our defect was charged (mostly O–H), and too small in 15 of the 22 where it was neutral. On 6 shifts between two forms of a guest, mostly in heavily doped or implanted samples, r²SCAN's mean miss was 2.55 eV (89%), with every sign right. Most of that miss is from two shifts in SiO₂ between forms of opposite charge, which it made about 2.5 times too large.", "known_error": "In our tests in r²SCAN, a cell about twice as large moved 35 shifts at 16 charged defects by a mean 0.02 eV (1.5% of their mean size) and at most 0.08, and 12 shifts at 6 neutral ones by a mean 0.04 eV (6%) and at most 0.15, at a deep defect in silicon. A cutoff of 600 eV with harder PAW files for the light elements moved 20 shifts by a mean 0.01 eV (0.7%). Like atoms' core levels in the perfect cells differ by up to 0.04 eV, and mostly by under 0.01, so a shift of under 0.1 eV means little. Searching 61 defects again, with three times the random moves, found a lower state at 7 of their 183 stable charges (4%).", "notes": ["A list of an atom's neighbours stops at twelve or fourteen, and may skip mere contacts, so more atoms can lie within its range of lengths.", "In our test on one pair of gas molecules, the frozen core of this PAW file for Mg made the Mg 2p shift 13% larger than all-electron ΔSCF's in PySCF."], "lines": [{"line": "K 2p", "atom": "K1", "which": "the defect's own K", "neighbours_in_r²SCAN": "9 O at 2.40 to 3.01 Å, 1 Mg at 2.80 Å and 2 Si at 3.04 to 3.08 Å", "Bader_charge_in_r²SCAN_e": 0.82, "against": "the line of K_i(+1) in the same crystal", "shift_eV": {"r²SCAN": -2.3, "HSE06": -2.31, "PBEsol": -2.27}, "agreement_between_methods": "The three methods agree on the sign. They span 0.04 eV, or 2% of their mean size.", "parts_in_r²SCAN_eV": {"initial_state": -2.23, "screening": -0.07}, "alignment_and_images_included_in_r²SCAN_eV": -1.49, "reference_sites_in_r²SCAN": [{"neighbours": "8 O at 2.41 to 3.06 Å and 4 Si at 2.96 to 3.08 Å", "Bader_charge_e": 0.84}]}, {"line": "Mg 2p", "atom": "Mg2", "which": "the defect's own Mg", "neighbours_in_r²SCAN": "4 O at 1.85 to 1.95 Å", "Bader_charge_in_r²SCAN_e": 1.67, "against": "the line of Mg_Si(-2) in the same crystal", "shift_eV": {"r²SCAN": 1.39, "HSE06": 1.4, "PBEsol": 1.35}, "agreement_between_methods": "The three methods agree on the sign. They span 0.05 eV, or 4% of their mean size.", "parts_in_r²SCAN_eV": {"initial_state": 1.38, "screening": 0.01}, "alignment_and_images_included_in_r²SCAN_eV": 0.82, "reference_sites_in_r²SCAN": [{"neighbours": "4 O at 1.89 to 1.90 Å", "Bader_charge_e": 1.66}]}, {"line": "O 1s", "atom": "O4", "which": "the O whose bonds the defect changes most, or one of several such, which is on or near a site of its own, 1.9 Å from the nearest part of the defect", "neighbours_in_r²SCAN": "1 Si at 1.55 Å, 1 Mg at 1.87 Å and 1 K at 2.82 Å", "Bader_charge_in_r²SCAN_e": -1.59, "against": "the line of O in the perfect crystal", "shift_eV": {"r²SCAN": -3.25, "HSE06": -3.29, "PBEsol": -3.16}, "agreement_between_methods": "The three methods agree on the sign. They span 0.13 eV, or 4% of their mean size.", "parts_in_r²SCAN_eV": {"initial_state": -3.0, "screening": -0.25}, "alignment_and_images_included_in_r²SCAN_eV": -0.68, "reference_sites_in_r²SCAN": [{"neighbours": "2 Si at 1.61 to 1.62 Å", "Bader_charge_e": -1.62}]}], "structure_in_r²SCAN": {"shape": "One K lies between the sites, with 9 O at 2.40 to 3.01 Å, 1 Mg at 2.80 Å and 2 Si at 3.04 to 3.08 Å. One Mg lies 0.58 Å from a 4-fold site of Si, with 4 O at 1.85 to 1.95 Å. Those two atoms are 2.80 Å apart.", "largest_force_eV_per_Å": 0.03, "triplet_above_the_closed_shell_at_this_structure_and_k_point_eV": 6.05, "nearest_and_most_shifted_atoms": {"columns": "atom, x, y and z (Å from the defect's middle), Bader charge (e), and initial-state shift (eV; K 2p, Mg 2p, O 1s and Si 2p) from its own site in the perfect crystal, or for one of the defect's own atoms from its reference", "rows": ["K1 -0.932 0.801 0.668 +0.82 -2.23", "Mg2 0.932 -0.801 -0.668 +1.67 +1.38", "O3 2.536 -1.388 -1.382 -1.58 -3.21", "O4 -0.280 -1.904 0.231 -1.59 -3.00", "O5 1.454 0.539 0.614 -1.58 -2.97", "O6 -0.369 0.149 -1.761 -1.58 -2.94", "O7 -2.728 2.548 0.403 -1.62 -0.17", "O8 -2.712 1.113 2.629 -1.62 -0.14", "O9 0.706 2.670 2.026 -1.63 -0.79", "O10 -2.843 -0.484 -0.987 -1.62 -0.82", "O11 -2.068 -1.363 2.133 -1.62 -0.71", "Si12 3.236 -0.390 -2.357 +3.20 -1.87", "O13 -0.563 3.383 -0.826 -1.62 -0.37", "Si14 -3.673 1.815 1.507 +3.23 -0.14", "Si15 -2.114 -0.258 3.304 +3.22 -0.36", "O16 2.462 1.011 -2.718 -1.62 -1.05", "Si17 1.962 1.727 1.478 +3.21 -1.80", "Si18 -1.830 -0.122 -2.253 +3.21 -1.60", "Si19 -1.053 -2.474 1.450 +3.21 -1.66"]}, "references": {"K_i(+1)": "One K lies between the sites, with 8 O at 2.41 to 3.06 Å and 4 Si at 2.96 to 3.08 Å.", "Mg_Si(-2)": "One Mg lies on a 4-fold site of Si, with 4 O at 1.89 to 1.90 Å."}, "primitive_cell_Å": ["4.9192 0.0000 0.0000", "-2.4596 4.2602 0.0000", "0.0000 0.0000 5.4160"], "supercell_matrix": [[-2, 1, 0], [-2, -3, 0], [2, 1, 2]], "nearest_image_Å": 13}, "run_times": ["r²SCAN relaxation in VASP, with core levels and a triplet's single point, 3 runs (144 to 145 atoms): 683 to 1,394 s each on 16 vCPUs (AMD EPYC).", "r²SCAN relaxation of the perfect cell in VASP, with core levels and Bader charges (144 atoms): 271 s on 16 vCPUs (Intel Xeon).", "r²SCAN single point in VASP, and its Bader charges in critic2, 4 runs (144 to 145 atoms): 145 to 255 s each on 16 vCPUs (AMD EPYC, Intel Xeon).", "r²SCAN single points without a core hole and with each, in VASP, from a semilocal warm-up, 4 runs (144 to 145 atoms): 248 to 1,058 s each on 16 vCPUs (AMD EPYC, Intel Xeon).", "HSE06 single point without a core hole, in VASP, from a semilocal warm-up, 4 runs (144 to 145 atoms): 590 to 944 s each on 16 vCPUs (AMD EPYC).", "HSE06 single point with a core hole, in VASP, from a semilocal warm-up, 6 runs (144 to 145 atoms): 560 to 1,044 s each on 16 vCPUs (AMD EPYC, Intel Xeon).", "PBEsol single points without a core hole and with each, in VASP, from a semilocal warm-up, 4 runs (144 to 145 atoms): 157 to 380 s each on 16 vCPUs (AMD EPYC, Intel Xeon).", "PBEsol single point without a core hole, in VASP, from a semilocal warm-up (144 atoms): 74 s on 16 vCPUs (Intel Xeon)."]}